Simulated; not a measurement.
{"formula": "CsCuMnBr6", "space_group": "P1", "property": "band gap", "method": {"name": "HSE06, without phonons or spin–orbit coupling", "program": "dft", "known_error": "In our tests on 44 magnetic insulators of 3d metals, HSE06 missed the measured gap, mostly an edge of absorption, by 0.7 eV on average, and was usually too wide."}, "notes": ["Whether the gap is direct is judged in the zone of the magnetic cell, which is twice as large as the crystal's primitive cell and folds its bands.", "HSE06 can hold up moments and open a false gap in a compound that is really a metal, as many with one d electron or a mixed valence are.", "The remaining notes are on the crystal's structure and ground state.", "r²SCAN binds monovalent Cu in halides too weakly against divalent Cu and the metal, by 0.3 to 0.5 eV for each Cu atom in our tests against measurement. So it makes the real CuCl, CuBr and CuI unstable, and halides with less Cu too stable.", "r²SCAN+U+rVV10 can choose the wrong magnetic order, or give one to a crystal that really has none."], "caution": "The crystal's structure or ground state is in some doubt; see the notes after the results.", "values": {"band_gap_eV": 1.28, "gap_type": "indirect", "least_direct_gap_eV": 1.36, "sizes_of_the_largest_moments_within_atomic_spheres_μB": {"Mn": 3.93, "Cu": 0.54, "Br": 0.13}}, "structure": {"cell": {"a": 6.41, "b": 6.712, "c": 6.644, "alpha": 93.96, "beta": 102.14, "gamma": 103.99}, "sites": [["Cs", "1a", 0, 0, 0], ["Cu", "1a", 0.8694, 0.4314, 0.2782], ["Mn", "1a", 0.4617, 0.5363, 0.5449], ["Br", "1a", 0.208, 0.5807, 0.1783], ["Br", "1a", 0.5455, 0.223, 0.3771], ["Br", "1a", 0.4151, 0.8345, 0.7419], ["Br", "1a", 0.6593, 0.4038, -0.0789], ["Br", "1a", 0.8001, 0.7553, 0.4686], ["Br", "1a", 1.1013, 0.312, 0.577]], "relaxed_in": "r²SCAN+U+rVV10 (U = 1.7 eV on Mn)", "starting_structure": "a calculated one from the Alexandria database"}, "ground_state": {"method": "r²SCAN+U+rVV10", "program": "dft", "energy_above_hull_meV_per_atom": 77, "band_gap_eV": 0.4, "magnetic_order": "antiferromagnetic", "kind_of_order_is_decided_in_this_method": false}, "notes_on_the_results": {"notes": ["The remaining notes are on the crystal's structure and ground state.", "The crystal's relaxation moved far from the starting structure.", "The magnetic order is undecided, since the lowest states are too close to rank with confidence.", "The gap depends on the order: in r²SCAN+U+rVV10 and on the same k-points, another state, with a net moment of 3.0 μB per formula unit, has a gap that is 0.14 eV narrower."]}, "run_times": {"this_property": ["HSE06 single point with band energies (18 atoms, 18 k-points, bands at 9 k-points, spin-polarised): 2.1 min on 32 vCPUs (Intel Xeon)."]}}